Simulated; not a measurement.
{"material": "amorphous SiO₂/largely crystalline HfO₂ with an oxide layer of 75% In and 25% Ho", "family": "dipole layers between amorphous silica and largely crystalline hafnia", "design": {"dopant": "Ho", "codopant": "In", "share": 75}, "added_cations_1e14_per_cm2": {"Ho": 1.81, "In": 5.44}, "method": "Learned potentials made this structure. NEP89 quenched the two films, and PET-MAD relaxed them, and then, with every mass set to 25 u, melted the middle of the stack at 5000 K, held it at 3200 K for 4.5 ps, cooled it to 1400 K in 9 ps and then to 100 K, and relaxed it. r²SCAN in our DFT code at 500 eV (PAW, Γ point, dipole correction) then relaxed it for up to 12 steps, towards 0.12 eV/Å. Atoms tagged 0 stayed where the potentials put them, and those tagged 2 moved as one body. The undoped stacks' and crystalline oxides' values were calculated beforehand in our DFT code, with the same PAW files. A threshold shift is the vacuum step of a blank, which is the same stack with a layer of HfO₂, less this stack's. The learned potential is poor for open 4f shells, so it melted Y in place of Ho, and only the DFT relaxation tells the two apart. There Ho is trivalent, with its 4f electrons held in the core, so their levels are left out of the gap.", "check_against_measurements": "This method missed its check: for six elements, differences between mean shifts were 0.32 V off, where 0.25 was allowed and predicting no change gives 0.44. That supports a large change's direction, and not its size. The other quantities are unchecked. No measured shift was compared for Ho. No measured shift was compared for In.", "limits": "There is no silicon channel, gate metal or fixed charge, and the layer was put at the interface by hand. The potentials have no explicit long-range electrostatics. PET-MAD's energies favour large dipoles more than r²SCAN's do, so it probably exaggerates differences between layers. The slab's free faces can set its gap. The melt's height is fixed by an assumed volume for each oxide, which the added thickness mostly repeats.", "note": "This is one small glass. Its step scatters from glass to glass by 0.6 to 1.2 V, depending on the layer, so only the mean of many is a prediction. A state's shares are as our DFT code divides it among the atoms, and another division would give other shares.", "caution": "Some of these results are doubtful; see the notes after them.", "zero_of_the_shifts": "The blank only adds HfO₂ to HfO₂, which should shift nothing, yet its vacuum step lies 0.26 ± 0.05 V from that of the stack with no layer, for an unknown cause. So the zero of these shifts is unsure by about that much, and those from the blank were mostly more negative than the measured ones. This layer's mean shift is negative from the blank and positive from the stack with no layer, so the calculation doesn't show which way it moves a threshold.", "threshold_shift_of_all_cells_V": {"mean": -0.193, "standard_error": 0.067, "cells": 126, "mean_from_the_stack_with_no_layer": 0.059}, "r2SCAN": {"vacuum_step_hafnia_less_silica_eV": -1.676, "slab_gap_eV": 2.957, "highest_filled_state_shares": {"O": 0.94, "Si": 0.06, "Hf": 0.0, "In": 0.0, "Ho": 0.0}, "lowest_empty_state_shares": {"O": 0.55, "Si": 0.03, "Hf": 0.05, "In": 0.35, "Ho": 0.01}, "threshold_shift_V": 0.058, "largest_force_left_eV_per_angstrom": 0.095, "dopants": {"Ho": {"effective_coordination_number": 5.68, "oxygen_bond_angstrom": 2.268, "share_of_its_oxygens_on_Si": 0.36, "share_of_its_oxygens_on_Hf": 0.82}, "In": {"effective_coordination_number": 4.25, "oxygen_bond_angstrom": 2.098, "share_of_its_oxygens_on_Si": 0.38, "share_of_its_oxygens_on_Hf": 0.67}}, "Si_O_Si_bridges": 42, "oxygens_on_one_Si": 11, "O_O_bonds": 0}, "structure_from_the_learned_potentials": {"cell_angstrom": [10.5, 10.5, 29.0], "elements": "O O O O Si O Si O O O O O Si O O Si Si Si O Si Si O O O Si O Si O O Si O O O Si O O O O O Si Si O O Si O O O O O Si Si O O O O O O Si Si O Si O O O Si Si O O Si O O Si O O Hf Hf O O O O O O O O O Hf Hf O Hf O Hf Hf Hf Hf O O Hf O Hf O O O O O O O O Hf Hf O Hf Hf Hf O O O Hf O O O O O O Hf O Hf O O O O O O Hf Hf O O O Hf O O O O Hf Hf In O In In O Ho In O O Ho In O O In O O O O O O", "tags": "10110000110111101011100100001110110111110001000101110100000011100101001011211212112221121211122221221211121222221122222121121111121221211112221211111111111111111111", "positions_angstrom": [[2.631, 7.303, 10.504], [8.443, 6.073, 7.724], [7.716, 5.477, 12.689], [5.703, 10.377, 12.056], [9.724, 2.888, 8.206], [2.887, 0.908, 7.91], [4.263, 3.494, 6.878], [10.034, 6.24, 5.714], [0.784, 9.033, 10.031], [1.282, 1.721, 12.589], [4.219, 4.968, 6.211], [0.126, 6.407, 10.422], [3.441, 1.811, 9.143], [4.147, 5.367, 10.59], [1.96, 5.073, 9.186], [7.697, 0.242, 5.736], [1.835, 2.767, 11.566], [8.454, 5.959, 6.091], [8.99, 0.503, 11.817], [7.185, 3.915, 12.546], [4.351, 4.532, 11.936], [3.634, 6.554, 8.073], [2.22, 6.694, 5.909], [0.749, 3.964, 11.234], [1.938, 1.7, 6.824], [7.77, 4.581, 5.501], [6.352, 8.117, 5.995], [4.83, 7.526, 5.851], [6.075, 5.256, 8.692], [5.913, 0.39, 10.549], [6.973, 1.6, 10.437], [3.028, 2.708, 6.122], [8.907, 8.824, 8.888], [7.347, 6.053, 8.897], [8.655, 2.882, 7.018], [9.338, 2.001, 9.534], [5.822, 7.337, 11.768], [5.815, 3.853, 11.728], [2.229, 2.105, 10.148], [8.503, 1.749, 10.911], [7.491, 9.409, 8.378], [9.236, 10.458, 5.292], [0.541, 7.594, 7.809], [0.965, 8.166, 13.878], [6.641, 9.567, 5.263], [3.904, 3.24, 8.47], [10.012, 4.357, 8.84], [6.565, 9.696, 9.655], [6.643, 8.289, 7.578], [3.179, 6.069, 9.529], [7.341, 6.886, 11.867], [5.744, 8.604, 14.447], [7.672, 0.173, 7.37], [5.297, 0.157, 18.121], [0.144, 10.117, 7.577], [0.609, 8.67, 5.408], [5.844, 3.1, 6.707], [0.024, 8.908, 8.657], [0.727, 7.261, 6.209], [7.322, 1.73, 5.183], [0.551, 4.91, 9.936], [3.208, 3.427, 12.165], [0.706, 8.009, 12.316], [1.306, 0.767, 5.652], [0.179, 10.134, 5.946], [1.083, 7.652, 10.828], [0.671, 2.4, 7.625], [7.849, 6.65, 10.315], [3.73, 6.478, 6.475], [7.495, 7.1, 5.449], [4.556, 0.937, 9.89], [7.357, 3.101, 6.09], [7.523, 5.401, 19.467], [2.948, 7.135, 18.438], [7.432, 7.17, 23.389], [3.636, 5.148, 18.431], [2.56, 7.767, 14.11], [8.58, 1.92, 23.816], [7.732, 2.384, 16.938], [8.906, 3.672, 22.004], [7.625, 8.954, 19.337], [10.297, 8.844, 20.17], [3.33, 5.417, 23.814], [0.932, 3.668, 21.811], [0.893, 8.92, 23.769], [0.989, 10.466, 19.666], [0.938, 3.853, 19.711], [8.581, 8.918, 23.817], [6.424, 3.743, 19.693], [6.181, 3.672, 21.804], [3.86, 9.064, 18.543], [8.325, 2.548, 15.165], [8.509, 6.528, 14.809], [7.432, 3.67, 23.39], [3.336, 8.924, 23.813], [6.14, 8.922, 23.758], [4.772, 8.922, 22.283], [0.136, 7.066, 14.78], [10.024, 8.921, 22.294], [3.335, 1.921, 23.812], [4.072, 2.465, 16.152], [3.652, 3.67, 21.996], [0.113, 1.884, 20.133], [0.408, 7.529, 17.844], [10.088, 0.047, 18.115], [3.656, 7.171, 22.004], [2.713, 3.255, 18.746], [4.771, 1.922, 22.283], [7.435, 0.169, 23.39], [0.891, 1.922, 23.771], [10.023, 1.922, 22.296], [2.185, 3.669, 23.393], [6.426, 0.2, 19.743], [8.243, 0.657, 14.427], [8.904, 7.174, 21.998], [6.135, 5.421, 23.761], [2.185, 7.17, 23.394], [6.182, 7.169, 21.802], [0.934, 7.173, 21.81], [5.011, 5.434, 20.099], [3.655, 0.173, 21.996], [2.019, 5.062, 16.771], [7.58, 1.93, 19.671], [2.19, 0.17, 23.395], [3.904, 8.639, 16.564], [6.626, 7.132, 19.787], [5.618, 7.536, 18.192], [10.319, 5.49, 20.192], [5.255, 3.793, 18.065], [0.888, 5.425, 23.762], [2.274, 5.38, 19.931], [8.578, 5.423, 23.813], [4.769, 5.42, 22.285], [4.045, 1.896, 17.998], [6.139, 1.923, 23.757], [5.126, 8.998, 20.214], [2.313, 8.931, 19.958], [1.211, 7.163, 19.705], [9.124, 4.677, 15.287], [8.908, 0.17, 22.004], [0.934, 0.17, 21.814], [6.183, 0.17, 21.804], [5.692, 7.535, 16.206], [10.019, 5.424, 22.289], [7.167, 9.785, 13.325], [6.823, 3.389, 14.052], [0.472, 3.997, 16.097], [10.309, 0.745, 13.514], [10.363, 3.53, 18.024], [2.158, 7.188, 16.347], [9.19, 8.664, 17.926], [4.317, 5.988, 16.423], [4.358, 5.386, 13.342], [5.017, 4.237, 15.332], [4.417, 7.54, 13.212], [5.052, 1.917, 20.099], [8.154, 7.847, 12.962], [9.179, 1.886, 18.342], [2.655, 0.381, 18.433], [10.316, 2.276, 15.136], [0.595, 9.615, 14.419], [8.42, 3.082, 11.917], [8.03, 7.823, 16.322], [6.609, 5.969, 15.221]]}, "structure_after_r2SCAN": {"cell_angstrom": [10.5, 10.5, 29.0], "elements": "O O O O Si O Si O O O O O Si O O Si Si Si O Si Si O O O Si O Si O O Si O O O Si O O O O O Si Si O O Si O O O O O Si Si O O O O O O Si Si O Si O O O Si Si O O Si O O Si O O Hf Hf O O O O O O O O O Hf Hf O Hf O Hf Hf Hf Hf O O Hf O Hf O O O O O O O O Hf Hf O Hf Hf Hf O O O Hf O O O O O O Hf O Hf O O O O O O Hf Hf O O O Hf O O O O Hf Hf In O In In O Ho In O O Ho In O O In O O O O O O", "tags": "10110000110111101011100100001110110111110001000101110100000011100101001011211212112221121211122221221211121222221122222121121111121221211112221211111111111111111111", "positions_angstrom": [[2.63, 7.315, 10.482], [8.443, 6.073, 7.724], [7.79, 5.521, 12.651], [5.753, 10.398, 12.051], [9.724, 2.888, 8.206], [2.887, 0.908, 7.91], [4.263, 3.494, 6.878], [10.034, 6.24, 5.714], [0.769, 9.031, 10.038], [1.395, 1.75, 12.625], [4.219, 4.968, 6.211], [0.142, 6.389, 10.442], [3.454, 1.811, 9.138], [4.193, 5.425, 10.584], [1.98, 5.064, 9.203], [7.697, 0.242, 5.736], [1.899, 2.79, 11.568], [8.454, 5.959, 6.091], [9.044, 0.529, 11.826], [7.249, 3.967, 12.528], [4.415, 4.591, 11.925], [3.634, 6.554, 8.073], [2.22, 6.694, 5.909], [0.769, 3.944, 11.232], [1.938, 1.7, 6.824], [7.77, 4.581, 5.501], [6.352, 8.117, 5.995], [4.83, 7.526, 5.851], [6.122, 5.178, 8.729], [5.94, 0.417, 10.545], [7.006, 1.622, 10.452], [3.028, 2.708, 6.122], [8.908, 8.828, 8.887], [7.372, 6.011, 8.91], [8.655, 2.882, 7.018], [9.359, 1.994, 9.528], [5.906, 7.375, 11.727], [5.874, 3.9, 11.718], [2.257, 2.092, 10.161], [8.539, 1.766, 10.912], [7.491, 9.409, 8.378], [9.236, 10.458, 5.292], [0.541, 7.594, 7.809], [1.072, 8.212, 13.86], [6.641, 9.567, 5.263], [3.904, 3.24, 8.47], [10.012, 4.357, 8.84], [6.578, 9.719, 9.652], [6.643, 8.289, 7.578], [3.189, 6.08, 9.529], [7.425, 6.929, 11.838], [5.891, 8.694, 14.368], [7.672, 0.173, 7.37], [5.508, 0.36, 18.037], [0.144, 10.117, 7.577], [0.609, 8.67, 5.408], [5.844, 3.1, 6.707], [0.024, 8.908, 8.657], [0.727, 7.261, 6.209], [7.322, 1.73, 5.183], [0.564, 4.898, 9.938], [3.26, 3.496, 12.134], [0.752, 8.009, 12.319], [1.306, 0.767, 5.652], [0.179, 10.134, 5.946], [1.087, 7.65, 10.823], [0.671, 2.4, 7.625], [7.903, 6.663, 10.286], [3.73, 6.478, 6.475], [7.495, 7.1, 5.449], [4.588, 0.963, 9.882], [7.357, 3.101, 6.09], [7.734, 5.618, 19.331], [3.152, 7.323, 18.366], [7.694, 7.39, 23.303], [3.854, 5.345, 18.37], [2.675, 7.836, 14.065], [8.842, 2.14, 23.731], [7.898, 2.503, 16.895], [9.168, 3.891, 21.918], [7.845, 9.158, 19.233], [10.53, 9.056, 20.087], [3.592, 5.636, 23.728], [1.194, 3.887, 21.725], [1.155, 9.139, 23.684], [1.217, 10.674, 19.578], [1.156, 4.064, 19.62], [8.843, 9.138, 23.731], [6.654, 3.955, 19.595], [6.443, 3.892, 21.718], [4.072, 9.26, 18.453], [8.466, 2.652, 15.117], [8.649, 6.623, 14.751], [7.694, 3.89, 23.304], [3.598, 9.143, 23.727], [6.402, 9.141, 23.672], [5.034, 9.142, 22.198], [0.27, 7.12, 14.782], [10.286, 9.14, 22.209], [3.597, 2.14, 23.727], [4.23, 2.647, 16.085], [3.913, 3.89, 21.91], [0.335, 2.091, 20.046], [0.631, 7.745, 17.757], [10.315, 0.231, 18.018], [3.918, 7.391, 21.918], [2.93, 3.457, 18.689], [5.033, 2.142, 22.198], [7.697, 0.389, 23.304], [1.153, 2.142, 23.686], [10.285, 2.141, 22.21], [2.447, 3.889, 23.308], [6.647, 0.411, 19.652], [8.367, 0.738, 14.42], [9.166, 7.393, 21.913], [6.397, 5.641, 23.675], [2.447, 7.39, 23.309], [6.444, 7.389, 21.716], [1.196, 7.393, 21.724], [5.249, 5.64, 20.019], [3.917, 0.393, 21.911], [2.188, 5.221, 16.691], [7.81, 2.144, 19.596], [2.452, 0.39, 23.31], [4.08, 8.81, 16.483], [6.849, 7.342, 19.695], [5.802, 7.745, 18.123], [10.545, 5.712, 20.097], [5.47, 3.992, 17.973], [1.15, 5.644, 23.676], [2.494, 5.583, 19.86], [8.84, 5.643, 23.728], [5.031, 5.64, 22.2], [4.251, 2.092, 17.923], [6.401, 2.143, 23.671], [5.357, 9.22, 20.129], [2.537, 9.137, 19.864], [1.427, 7.367, 19.623], [9.26, 4.764, 15.191], [9.17, 0.39, 21.918], [1.196, 0.389, 21.729], [6.445, 0.389, 21.718], [5.87, 7.687, 16.14], [10.281, 5.643, 22.204], [7.31, 9.881, 13.254], [6.91, 3.474, 14.048], [0.639, 4.152, 15.998], [10.407, 0.804, 13.535], [10.557, 3.731, 17.942], [2.346, 7.338, 16.3], [9.4, 8.855, 17.806], [4.48, 6.164, 16.375], [4.455, 5.454, 13.328], [5.166, 4.404, 15.293], [4.521, 7.645, 13.16], [5.287, 2.129, 20.01], [8.256, 7.896, 12.909], [9.404, 2.07, 18.258], [2.87, 0.594, 18.36], [10.461, 2.382, 15.116], [0.709, 9.661, 14.398], [8.469, 3.108, 11.904], [8.199, 7.967, 16.249], [6.768, 6.084, 15.197]]}, "notes_on_the_results": {"known_limit": "Where our DFT code holds a lanthanide's 4f shell in the core, it uses pslibrary's PAW files with an added f projector. That projector was set by agreement with VASP, so a repeat in VASP isn't wholly independent. "}, "run_times": ["melt and quench of 2 cells with the learned potential PET-MAD, 64 runs (164 atoms): 1,989 to 6,169 s each on 4 vCPUs (AMD EPYC, Intel Xeon).", "r²SCAN relaxation in our DFT code, 128 runs (164 atoms): 141 to 1,187 s each on 16 vCPUs (AMD EPYC, Intel Xeon).", "HSE06 single point in our DFT code, 4 runs (164 atoms): 423 to 1,317 s each on 16 vCPUs (AMD EPYC, Intel Xeon)."]}